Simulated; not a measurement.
{"formula": "Na2LiMnH6", "space_group": "Fm-3m", "property": "refractive index and optical absorption", "method": {"name": "r²SCAN by independent particles, moved to HSE06's gap, without excitons, local fields, phonons or spin–orbit coupling", "program": "dft", "known_error": "We have no test on magnets, and in our tests on 54 other crystals with direct gaps over 1.2 eV, it missed the refractive index measured below the gap by 3% on average."}, "notes": ["The onsets share the error of HSE06's gap. In our tests on 44 magnetic insulators of 3d metals, HSE06 missed the measured gap, mostly an edge of absorption, by 0.7 eV on average, and was usually too wide.", "The remaining notes are on the crystal's structure and ground state.", "r²SCAN can choose the wrong magnetic order, or give one to a crystal that really has none."], "caution": "Some of these results are doubtful; see the notes after them.", "values": {"refractive_index_at_long_wavelengths": 1.8, "electronic_permittivity": 3.25, "refractive_index_at_589_nm": 1.84, "abbe_number": 28, "onset_of_direct_absorption_at_1_per_μm_eV": 3.65, "onset_of_direct_absorption_at_10_per_μm_eV": 5.84, "direct_absorption_at_589_nm_per_μm": 0, "efficiency_of_an_ideal_solar_cell_0.5_μm_thick_by_direct_absorption_percent": 0.7}, "structure": {"cell": {"a": 7.186}, "sites": [["Na", "8c", 0.25, 0.25, 0.25], ["Li", "4a", 0, 0, 0], ["Mn", "4b", 0.5, 0.5, 0.5], ["H", "24e", 0.2704, 0, 0]], "relaxed_in": "r²SCAN", "starting_structure": "a calculated one from the Alexandria database"}, "ground_state": {"method": "r²SCAN", "program": "dft", "energy_above_hull_meV_per_atom": 5, "magnetic_order": "antiferromagnetic"}, "notes_on_the_results": {"notes": ["Every transition is moved up by 2.16 eV, which makes the least direct gap 2.92 eV, as in HSE06. The band gap in HSE06 is 2.74 eV, and without phonons nothing is absorbed between the two.", "The transition across r²SCAN's least direct gap is forbidden or nearly so: its Kane energy 2|p|²/m is under 0.01 eV. No transition at that point up to 3.0 eV higher has a mean Kane energy of 1 eV.", "Direct absorption that is under 1 per μm, but can still matter in a thick piece, begins at the least direct gap of 2.92 eV.", "Some polarisation reaches 1 per μm at 3.59 eV, and at 3.94 eV all of them do, a spread of 0.34 eV. In between, the strongest absorption falls back to 1.9 per μm, at 3.93 eV.", "Up to 10 eV, the mean ε₂, smoothed by 0.1 eV, has peaks of 2.2 at 6.0 eV, 7.2 at 7.1 eV and 5.5 at 8.0 eV.", "Sunlight (AM1.5G) offers 3.6 mA/cm² above the band gap of 2.74 eV, of which a film 500 nm thick on a mirror, with no reflection at its front, absorbs 0.3 by direct transitions. With only the radiative loss of a perfect absorber with that gap, a film's efficiency would be 0.7%. That is as uncertain as the absorption near the edge.", "The shift exceeds the gap that it corrects, so the strength of the absorption near the edge is uncertain. Where that absorption is strong, the index is uncertain too, even at long wavelengths. In a magnet one shift for all transitions is crude, and those within an ion's own shell, which colour many such crystals, are missing. Its magnetic order, with its orbitals, has less symmetry than the given structure, and so adds to any difference between polarisations. Domains, or warmth, would average that part out.", "The order of its spins splits polarisations that the given structure makes alike, so the spread of the onsets is unsure, and the birefringence may owe something to that order.", "The remaining notes are on the crystal's structure and ground state.", "In its magnetic order, a distortion strains the crystal by up to 1.2% and shifts atoms by up to 0.02 Å, which is averaged out in the structure that is given.", "Without a U, the gap in r²SCAN of a compound with moments on an open d shell can be several times too narrow."]}, "run_times": {"this_property": ["HSE06 single point with band energies (20 atoms, 32 k-points, bands at 2 k-points, spin-polarised): 23 s on 16 vCPUs (Intel Xeon).", "r²SCAN single point with independent-particle optics (20 atoms, 200 k-points, 100-point k-mesh for the optics, 99 bands, k·p interpolation between the k-points, spin-polarised): 2.3 min on 4 vCPUs (Intel Xeon).", "r²SCAN single point with independent-particle optics (20 atoms, 200 k-points, 1 k-point for the optics, 35 empty bands, spin-polarised): 46 s on 4 vCPUs (Intel Xeon).", "Together these used 18 vCPU-minutes."]}}